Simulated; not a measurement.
{"formula": "YFe2B6", "space_group": "Immm", "property": "Bader charges", "method": {"name": "r²SCAN, with Bader's analysis of the density", "program": "our DFT code", "known_error": "In our tests on over 100 crystals, our DFT code's and VASP's mean charges of an element differed by 0.01 e in the median, and by about 0.3 e at most, in perchlorates, where our DFT code's match a calculation with all the electrons."}, "notes": ["Sites are numbered by element in the order of the structure's list, and are given only where an element's atoms differ by 0.05 e or more.", "A Bader charge is not an oxidation state: in a salt it's usually smaller, and in an alloy it also counts how the atoms share the space.", "Our own script averages the atoms' charges, and gives any maximum of the density on a bond between two like atoms of a non-metal or metalloid to those atoms.", "Electrons between the atoms, as in an electride, count as an atom's unless the density has a maximum there.", "The remaining notes are on the crystal's structure and ground state.", "r²SCAN puts the magnetic metals Cr, Fe and Co too low in energy beside many of their compounds, so one that has been made can seem unstable, most of all where that element is among its competing phases.", "r²SCAN can give a metal moments that are too large, or that the real one lacks, and can choose the wrong order."], "caution": "The crystal's structure or ground state is in some doubt; see the notes after the results.", "values": {"mean_charges_e": {"Y": 1.75, "Fe": 0.5, "B": -0.46}, "charges_of_unlike_sites_e": {"B1": -0.5, "B2": -0.44}, "mean_basin_volumes_Å3": {"Y": 13.0, "Fe": 9.1, "B": 8.2}}, "structure": {"cell": {"a": 3.089, "b": 6.306, "c": 8.222}, "sites": [["Y", "2a", 0, 0, 0], ["Fe", "4j", 0.5, 0, 0.3429], ["B", "4h", 0, 0.1441, 0.5], ["B", "8l", 0, 0.2383, 0.3051]], "relaxed_in": "r²SCAN", "starting_structure": "a calculated one from the Alexandria database"}, "ground_state": {"method": "r²SCAN", "program": "our DFT code", "energy_above_hull_meV_per_atom": 34, "magnetic_order": "antiferromagnetic"}, "notes_on_the_results": {"notes": ["The remaining notes are on the crystal's structure and ground state.", "In its magnetic order, a distortion shifts atoms by up to 0.01 Å, which is averaged out in the structure that is given."]}, "run_times": {"this_property": ["Our DFT code, r²SCAN single point with Bader charges (18 atoms, 576 k-points, spin-polarised): 45 s on 16 vCPUs (AMD EPYC)."]}}